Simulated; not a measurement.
{"series": "dissociative adsorption, as the crystal changes (reaction: Ga(CH₃)₃(g) → Ga(CH₃)₂* + CH₃*; face: (001)-β2(2×4); cover of the other sites: none; at the two atoms of one dimer (bare As and bare As))", "what_changes": "the crystal", "about": "These values are gathered from the members' own records, and the series may have further members that aren't given here. A pair of members is compared in the methods that have both. The methods disagree on it if two put it in opposite orders, each by more than any stated margin, and it's otherwise too close to tell if one is within that margin. Signs are counted likewise. A percentage is null where the mean size is within the margin. Agreement between methods doesn't show that they're right.", "quantities": [{"quantity": "the barrier from the lowest earlier minimum on the surface to the saddle, in eV", "methods_and_checks": ["Plane-wave PAW DFT on slabs in the DFT code, with no zero-point terms. A learned potential proposed the structures, r²SCAN+rVV10 converged them, and any other method is a single point on those. This sort of step missed our check against measurements. Against 3 measured activation energies of hydrides' and HCl's sticking on Si(001) and Ge(001), with zero-point terms added and the lowest of our mechanisms for each, r²SCAN+rVV10 was off by 0.33 eV on average (98% of their mean size), and too low in each. On the same structures the error was 0.26 eV (77%) in HSE06-D3(BJ), 0.21 eV (62%) in rev-vdW-DF2, 0.19 eV (57%) in RPBE. An apparent activation energy of sticking is only a rough measure of the saddle's energy from the gas. RPBE has no dispersion term, so can put a state that dispersion binds, as it does a large adsorbed molecule, far too high. The methods' agreement is therefore also counted without it."], "members": [{"member": "GaAs", "note": "Its own record lists a doubt.", "r²SCAN+rVV10": 1.29, "HSE06-D3(BJ)": 1.37, "rev-vdW-DF2": 1.28, "RPBE": 1.41}, {"member": "InAs", "r²SCAN+rVV10": 1.36, "HSE06-D3(BJ)": 1.39, "rev-vdW-DF2": 1.18, "RPBE": 1.15}], "agreement": {"margin": 0.03, "all methods but RPBE": {"on_each_member's_sign": {"agree": 2, "disagree": 0}, "on_each_pair's_order": {"agree": 0, "disagree": 1}}, "all methods": {"on_each_member's_sign": {"agree": 2, "disagree": 0}, "on_each_pair's_order": {"agree": 0, "disagree": 1}}, "HSE06-D3(BJ) against r²SCAN+rVV10": {"on_each_member's_sign": {"agree": 2, "disagree": 0}, "on_each_pair's_order": {"agree": 0, "disagree": 0, "too_close_to_tell": 1}, "mean_difference": 0.055, "mean_absolute_difference_as_percent_of_the_mean_size": 4.2, "mean_absolute_difference_in_changes_between_members_as_percent_of_their_mean_size": 71.4}, "rev-vdW-DF2 against r²SCAN+rVV10": {"on_each_member's_sign": {"agree": 2, "disagree": 0}, "on_each_pair's_order": {"agree": 0, "disagree": 1}, "mean_difference": -0.095, "mean_absolute_difference_as_percent_of_the_mean_size": 7.2, "mean_absolute_difference_in_changes_between_members_as_percent_of_their_mean_size": 242.9}, "RPBE against r²SCAN+rVV10": {"on_each_member's_sign": {"agree": 2, "disagree": 0}, "on_each_pair's_order": {"agree": 0, "disagree": 1}, "mean_difference": -0.045, "mean_absolute_difference_as_percent_of_the_mean_size": 12.5, "mean_absolute_difference_in_changes_between_members_as_percent_of_their_mean_size": 471.4}}}, {"quantity": "the largest rise on the whole way from the reactants to the products, any desorption included, in eV", "methods_and_checks": ["Plane-wave PAW DFT on slabs in the DFT code, with no zero-point terms. A learned potential proposed the structures, r²SCAN+rVV10 converged them, and any other method is a single point on those. This sort of step missed our check against measurements. Against 3 measured activation energies of hydrides' and HCl's sticking on Si(001) and Ge(001), with zero-point terms added and the lowest of our mechanisms for each, r²SCAN+rVV10 was off by 0.33 eV on average (98% of their mean size), and too low in each. On the same structures the error was 0.26 eV (77%) in HSE06-D3(BJ), 0.21 eV (62%) in rev-vdW-DF2, 0.19 eV (57%) in RPBE. An apparent activation energy of sticking is only a rough measure of the saddle's energy from the gas. RPBE has no dispersion term, so can put a state that dispersion binds, as it does a large adsorbed molecule, far too high. The methods' agreement is therefore also counted without it."], "members": [{"member": "GaAs", "note": "Its own record lists a doubt.", "r²SCAN+rVV10": 1.29, "HSE06-D3(BJ)": 1.37, "rev-vdW-DF2": 1.28, "RPBE": 1.6}, {"member": "InAs", "r²SCAN+rVV10": 1.36, "HSE06-D3(BJ)": 1.39, "rev-vdW-DF2": 1.18, "RPBE": 1.4}], "agreement": {"margin": 0.03, "all methods but RPBE": {"on_each_member's_sign": {"agree": 2, "disagree": 0}, "on_each_pair's_order": {"agree": 0, "disagree": 1}}, "all methods": {"on_each_member's_sign": {"agree": 2, "disagree": 0}, "on_each_pair's_order": {"agree": 0, "disagree": 1}}, "HSE06-D3(BJ) against r²SCAN+rVV10": {"on_each_member's_sign": {"agree": 2, "disagree": 0}, "on_each_pair's_order": {"agree": 0, "disagree": 0, "too_close_to_tell": 1}, "mean_difference": 0.055, "mean_absolute_difference_as_percent_of_the_mean_size": 4.2, "mean_absolute_difference_in_changes_between_members_as_percent_of_their_mean_size": 71.4}, "rev-vdW-DF2 against r²SCAN+rVV10": {"on_each_member's_sign": {"agree": 2, "disagree": 0}, "on_each_pair's_order": {"agree": 0, "disagree": 1}, "mean_difference": -0.095, "mean_absolute_difference_as_percent_of_the_mean_size": 7.2, "mean_absolute_difference_in_changes_between_members_as_percent_of_their_mean_size": 242.9}, "RPBE against r²SCAN+rVV10": {"on_each_member's_sign": {"agree": 2, "disagree": 0}, "on_each_pair's_order": {"agree": 0, "disagree": 1}, "mean_difference": 0.175, "mean_absolute_difference_as_percent_of_the_mean_size": 13.2, "mean_absolute_difference_in_changes_between_members_as_percent_of_their_mean_size": 385.7}}}, {"quantity": "the saddle's energy from the gas, in eV", "methods_and_checks": ["Plane-wave PAW DFT on slabs in the DFT code, with no zero-point terms. A learned potential proposed the structures, r²SCAN+rVV10 converged them, and any other method is a single point on those. This sort of step missed our check against measurements. Against 3 measured activation energies of hydrides' and HCl's sticking on Si(001) and Ge(001), with zero-point terms added and the lowest of our mechanisms for each, r²SCAN+rVV10 was off by 0.33 eV on average (98% of their mean size), and too low in each. On the same structures the error was 0.26 eV (77%) in HSE06-D3(BJ), 0.21 eV (62%) in rev-vdW-DF2, 0.19 eV (57%) in RPBE. An apparent activation energy of sticking is only a rough measure of the saddle's energy from the gas. RPBE has no dispersion term, so can put a state that dispersion binds, as it does a large adsorbed molecule, far too high. The methods' agreement is therefore also counted without it."], "members": [{"member": "GaAs", "note": "Its own record lists a doubt.", "r²SCAN+rVV10": 0.68, "HSE06-D3(BJ)": 0.61, "rev-vdW-DF2": 0.76, "RPBE": 1.6}, {"member": "InAs", "r²SCAN+rVV10": 0.53, "HSE06-D3(BJ)": 0.47, "rev-vdW-DF2": 0.62, "RPBE": 1.4}], "agreement": {"margin": 0.03, "all methods but RPBE": {"on_each_member's_sign": {"agree": 2, "disagree": 0}, "on_each_pair's_order": {"agree": 1, "disagree": 0}}, "all methods": {"on_each_member's_sign": {"agree": 2, "disagree": 0}, "on_each_pair's_order": {"agree": 1, "disagree": 0}}, "HSE06-D3(BJ) against r²SCAN+rVV10": {"on_each_member's_sign": {"agree": 2, "disagree": 0}, "on_each_pair's_order": {"agree": 1, "disagree": 0}, "mean_difference": -0.065, "mean_absolute_difference_as_percent_of_the_mean_size": 10.7, "mean_absolute_difference_in_changes_between_members_as_percent_of_their_mean_size": 6.7}, "rev-vdW-DF2 against r²SCAN+rVV10": {"on_each_member's_sign": {"agree": 2, "disagree": 0}, "on_each_pair's_order": {"agree": 1, "disagree": 0}, "mean_difference": 0.085, "mean_absolute_difference_as_percent_of_the_mean_size": 14.0, "mean_absolute_difference_in_changes_between_members_as_percent_of_their_mean_size": 6.7}, "RPBE against r²SCAN+rVV10": {"on_each_member's_sign": {"agree": 2, "disagree": 0}, "on_each_pair's_order": {"agree": 1, "disagree": 0}, "mean_difference": 0.895, "mean_absolute_difference_as_percent_of_the_mean_size": 147.9, "mean_absolute_difference_in_changes_between_members_as_percent_of_their_mean_size": 33.3}}}, {"quantity": "the adsorption energy, in eV", "methods_and_checks": ["Plane-wave PAW DFT on slabs in the DFT code, with no zero-point terms. A learned potential proposed the structures, r²SCAN+rVV10 converged them, and any other method is a single point on those. This sort of step missed our check against measurements. Against 3 measured activation energies of hydrides' and HCl's sticking on Si(001) and Ge(001), with zero-point terms added and the lowest of our mechanisms for each, r²SCAN+rVV10 was off by 0.33 eV on average (98% of their mean size), and too low in each. On the same structures the error was 0.26 eV (77%) in HSE06-D3(BJ), 0.21 eV (62%) in rev-vdW-DF2, 0.19 eV (57%) in RPBE. An apparent activation energy of sticking is only a rough measure of the saddle's energy from the gas. RPBE has no dispersion term, so can put a state that dispersion binds, as it does a large adsorbed molecule, far too high. The methods' agreement is therefore also counted without it."], "members": [{"member": "GaAs", "note": "Its own record lists a doubt.", "r²SCAN+rVV10": -0.61, "HSE06-D3(BJ)": -0.76, "rev-vdW-DF2": -0.51, "RPBE": 0.2}, {"member": "InAs", "r²SCAN+rVV10": -0.83, "HSE06-D3(BJ)": -0.92, "rev-vdW-DF2": -0.56, "RPBE": 0.25}], "agreement": {"margin": 0.03, "all methods but RPBE": {"on_each_member's_sign": {"agree": 2, "disagree": 0}, "on_each_pair's_order": {"agree": 1, "disagree": 0}}, "all methods": {"on_each_member's_sign": {"agree": 0, "disagree": 2}, "on_each_pair's_order": {"agree": 0, "disagree": 1}}, "HSE06-D3(BJ) against r²SCAN+rVV10": {"on_each_member's_sign": {"agree": 2, "disagree": 0}, "on_each_pair's_order": {"agree": 1, "disagree": 0}, "mean_difference": -0.12, "mean_absolute_difference_as_percent_of_the_mean_size": 16.7, "mean_absolute_difference_in_changes_between_members_as_percent_of_their_mean_size": 27.3}, "rev-vdW-DF2 against r²SCAN+rVV10": {"on_each_member's_sign": {"agree": 2, "disagree": 0}, "on_each_pair's_order": {"agree": 1, "disagree": 0}, "mean_difference": 0.185, "mean_absolute_difference_as_percent_of_the_mean_size": 25.7, "mean_absolute_difference_in_changes_between_members_as_percent_of_their_mean_size": 77.3}, "RPBE against r²SCAN+rVV10": {"on_each_member's_sign": {"agree": 0, "disagree": 2}, "on_each_pair's_order": {"agree": 0, "disagree": 1}, "mean_difference": 0.945, "mean_absolute_difference_as_percent_of_the_mean_size": 131.2, "mean_absolute_difference_in_changes_between_members_as_percent_of_their_mean_size": 122.7}}}, {"quantity": "the reaction energy, in eV", "methods_and_checks": ["Plane-wave PAW DFT on slabs in the DFT code, with no zero-point terms. A learned potential proposed the structures, r²SCAN+rVV10 converged them, and any other method is a single point on those. This sort of step missed our check against measurements. Against 3 measured activation energies of hydrides' and HCl's sticking on Si(001) and Ge(001), with zero-point terms added and the lowest of our mechanisms for each, r²SCAN+rVV10 was off by 0.33 eV on average (98% of their mean size), and too low in each. On the same structures the error was 0.26 eV (77%) in HSE06-D3(BJ), 0.21 eV (62%) in rev-vdW-DF2, 0.19 eV (57%) in RPBE. An apparent activation energy of sticking is only a rough measure of the saddle's energy from the gas. RPBE has no dispersion term, so can put a state that dispersion binds, as it does a large adsorbed molecule, far too high. The methods' agreement is therefore also counted without it."], "members": [{"member": "GaAs", "note": "Its own record lists a doubt.", "r²SCAN+rVV10": -1.27, "HSE06-D3(BJ)": -1.46, "rev-vdW-DF2": -1.0, "RPBE": -0.17}, {"member": "InAs", "r²SCAN+rVV10": -1.33, "HSE06-D3(BJ)": -1.52, "rev-vdW-DF2": -1.06, "RPBE": -0.33}], "agreement": {"margin": 0.03, "all methods but RPBE": {"on_each_member's_sign": {"agree": 2, "disagree": 0}, "on_each_pair's_order": {"agree": 1, "disagree": 0}}, "all methods": {"on_each_member's_sign": {"agree": 2, "disagree": 0}, "on_each_pair's_order": {"agree": 1, "disagree": 0}}, "HSE06-D3(BJ) against r²SCAN+rVV10": {"on_each_member's_sign": {"agree": 2, "disagree": 0}, "on_each_pair's_order": {"agree": 1, "disagree": 0}, "mean_difference": -0.19, "mean_absolute_difference_as_percent_of_the_mean_size": 14.6, "mean_absolute_difference_in_changes_between_members_as_percent_of_their_mean_size": 0.0}, "rev-vdW-DF2 against r²SCAN+rVV10": {"on_each_member's_sign": {"agree": 2, "disagree": 0}, "on_each_pair's_order": {"agree": 1, "disagree": 0}, "mean_difference": 0.27, "mean_absolute_difference_as_percent_of_the_mean_size": 20.8, "mean_absolute_difference_in_changes_between_members_as_percent_of_their_mean_size": 0.0}, "RPBE against r²SCAN+rVV10": {"on_each_member's_sign": {"agree": 2, "disagree": 0}, "on_each_pair's_order": {"agree": 1, "disagree": 0}, "mean_difference": 1.05, "mean_absolute_difference_as_percent_of_the_mean_size": 80.8, "mean_absolute_difference_in_changes_between_members_as_percent_of_their_mean_size": 166.7}}}]}